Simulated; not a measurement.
{"formula": "C18H14AuCl2PS", "space_group": "P-1", "property": "Bader charges", "method": {"name": "r²SCAN+rVV10, with Bader's analysis of the density", "program": "our DFT code", "known_error": "In our tests on over 100 crystals, our DFT code's and VASP's mean charges of an element differed by 0.01 e in the median, and by about 0.3 e at most, in perchlorates, where our DFT code's match a calculation with all the electrons."}, "notes": ["Sites are numbered by element in the order of the structure's list, and are given only where an element's atoms differ by 0.05 e or more.", "A Bader charge is not an oxidation state: in a salt it's usually smaller, and in an alloy it also counts how the atoms share the space.", "Our own script averages the atoms' charges, and gives any maximum of the density on a bond between two like atoms of a non-metal or metalloid to those atoms.", "The values leave out spin–orbit coupling.", "The remaining notes are on the crystal's structure and ground state.", "In a crystal of molecules, the gap in r²SCAN+rVV10 was typically 35 to 45% narrower than by G₀W₀ in our tests."], "values": {"mean_charges_e": {"Au": 0.61, "C": -0.15, "P": 2.56, "H": 0.08, "S": -0.56, "Cl": -0.52}, "charges_of_unlike_sites_e": {"C1": -0.02, "C2": -0.74, "C3": -0.73, "C4": -0.04, "C5": -0.12, "C6": -0.02, "C7": -0.73, "C8": -0.01, "C9": -0.03, "C10": -0.01, "C11": -0.04, "C12": -0.04, "C13": -0.04, "C14": -0.01, "C15": -0.04, "C16": -0.02, "C17": -0.02, "C18": -0.03, "Cl1": -0.55, "Cl2": -0.48}, "mean_basin_volumes_Å3": {"Au": 20.9, "C": 11.5, "P": 7.0, "H": 6.4, "S": 28.2, "Cl": 32.8}}, "structure": {"cell": {"a": 7.953, "b": 9.09, "c": 12.416, "alpha": 98.8, "beta": 102.9, "gamma": 89.2}, "sites": [["Au", "2i", 0.1464, 0.1403, 0.1863], ["C", "2i", 0.1125, 0.3384, 0.6122], ["C", "2i", 0.1202, 0.2735, 0.7081], ["C", "2i", 0.119, 0.8087, 0.1605], ["C", "2i", 0.131, 0.6602, 0.1136], ["C", "2i", 0.1684, 0.9264, 0.1118], ["C", "2i", 0.1917, 0.628, 0.0164], ["C", "2i", 0.2115, 0.8639, 0.4072], ["C", "2i", 0.2303, 0.8916, 0.015], ["C", "2i", 0.2352, 0.9879, 0.4907], ["C", "2i", 0.2394, 0.441, 0.6107], ["C", "2i", 0.2407, 0.7432, 0.9675], ["C", "2i", 0.2563, 0.3098, 0.8018], ["C", "2i", 0.3157, 0.7395, 0.4198], ["C", "2i", 0.3599, 0.9863, 0.5886], ["C", "2i", 0.3732, 0.4788, 0.7041], ["C", "2i", 0.3819, 0.4127, 0.7993], ["C", "2i", 0.4392, 0.7389, 0.5182], ["C", "2i", 0.4592, 0.8611, 0.6028], ["P", "2i", 0.0406, 0.858, 0.2846], ["H", "2i", 0.0079, 0.3106, 0.5392], ["H", "2i", 0.0934, 0.5708, 0.1527], ["H", "2i", 0.157, 0.0851, 0.4782], ["H", "2i", 0.2001, 0.513, 0.9794], ["H", "2i", 0.2317, 0.4914, 0.5362], ["H", "2i", 0.263, 0.2585, 0.8761], ["H", "2i", 0.2701, 0.979, 0.9753], ["H", "2i", 0.2874, 0.7188, 0.8911], ["H", "2i", 0.299, 0.6436, 0.3542], ["H", "2i", 0.3796, 0.083, 0.6534], ["H", "2i", 0.4719, 0.56, 0.7042], ["H", "2i", 0.487, 0.4423, 0.8716], ["H", "2i", 0.4461, 0.1414, 0.3199], ["H", "2i", 0.5218, 0.644, 0.5294], ["S", "2i", 0.0603, 0.9363, 0.7278], ["Cl", "2i", 0.1281, 0.3801, 0.2919], ["Cl", "2i", 0.342, 0.2354, 0.0989]], "relaxed_in": "r²SCAN+rVV10", "starting_structure": "a measured one from the Crystallography Open Database"}, "ground_state": {"method": "r²SCAN+rVV10", "program": "our DFT code", "energy_above_hull_meV_per_atom": 168, "magnetic_order": "none"}, "notes_on_the_results": {"notes": ["The basins leave out 3% of the cell, where the density is under 0.001 electrons per bohr³."]}, "run_times": {"this_property": ["Our DFT code, r²SCAN+rVV10 single point with Bader charges (74 atoms, 48 k-points): 43 s on 16 vCPUs (AMD EPYC)."]}}